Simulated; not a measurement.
{"case": "Pt in place of W at the interface of WSi₂(110) on Si(001)", "method": "The results below are calculated by density functional theory, and not measured. Each follows the name of its functional. The learned potential PET-MAD relaxed 217 starting structures. From its lowest, r²SCAN in our DFT code (PAW, 500 eV, Gaussian smearing of 0.1 eV) relaxed 17 to 0.02 eV/Å on a shifted 3×2 k-mesh, and gave the listed sites' values on 6×4. The slab has a dipole correction. Its two ends are held, at the distance that PET-MAD's relaxation or else the clean cell gave, unless r²SCAN's stress across it was over 0.3 GPa and so reset that. HSE06, also in our DFT code, ran on the whole cell at r²SCAN's structures. Its value is its difference from r²SCAN on 3×2, added to r²SCAN's. Taking that on 2×1 instead moves the energies and shifts that are given by up to 0.07 eV. For 2 of HSE06's sites our DFT code warned that a state with a gap or unpaired electrons might lie lower, which wasn't pursued. Band edges are the bulk crystal's in the same functional, placed in the cell by the potential at its atoms. For the lower density, only each region's lowest site, and any undistorted rival of a distorted one, were relaxed again by r²SCAN in a wider cell, with spin where they had it and values on 2×3. The meshes leave a change of under about 0.03 eV between the densities unresolved. A site has spin only where a moment is given. Nothing has spin–orbit coupling.", "check_against_measurements": "This method failed its check against measurements: r²SCAN missed 14 segregation and partition energies at silicides and germanides by 0.46 eV (root mean square), against 0.28 eV for guessing zero, though nearly all of those rest on one study each and about half weren't at equilibrium. Its shifts at the lowest site missed 22 measured changes in the effective barrier, mostly at unknown densities of dopant, by 0.26 eV, against 0.29 eV for guessing no change, and had the right sign for only 11 of the 15 that were 0.1 eV or more. No measurement tested the segregation energy from the semiconductor's interior, which site is lowest, the barriers themselves, or any value in HSE06 or at the lower density.", "numerical_checks": "In 24 cases at contacts, r²SCAN single points in VASP came within 0.08 eV of our DFT code's for one segregation energy each and any shift, and a finer k-mesh moved those by up to 0.04 eV. A longer search found no lower site for that energy but for a form of Se in Si that only a dense sheet can take. A slab thinner by a fifth moved four dopants' energies at one contact by up to 0.07 eV from the semiconductor's interior and 0.13 eV from the metal's.", "limits": "This is one ordered interface at 0 K, with one dopant atom in each cell. It has no steps, dislocations, vacancies, clusters or second phases, which can dominate a real sample, and nothing tests whether so much of the dopant would dissolve.", "interface": "Calculated figures here are r²SCAN's, unless another method is named. WSi₂ (C11b, space group I4/mmm, with a = 3.21 and c = 7.80 Å before straining) is laid with its (110) face on Si(001), and its [1 −1 1] direction along the semiconductor's [1 1 0]. The semiconductor has r²SCAN's own lattice, and the contact is strained to fit it, by +2.3% along that direction and −1.9% across it, with a shear strain of 0.3%. This orientation was picked because it fits a small cell, and needn't be the one in which a real film grows. The Si ends in a plane of 6 Si, with 2 bonds between those atoms. The next plane has 1 Si, and the one over it 10 Si and 5 W. At the interface, 1 Si lies off the contact's own sites, and is counted with it. The bonds from the semiconductor to the contact, up to 1.2 times the sum of the covalent radii, are 6 Si–W of 2.44 to 2.66 Å and 4 Si–Si of 2.41 to 2.55 Å. The slab has 29 Å of the semiconductor under 16 Å of the contact. The contact's far face is held on the strained crystal's sites, and is bare. Hydrogen closes every bond of the semiconductor's far face. The learned potential PET-MAD searched over where each crystal ends and how the two lie, with single atoms of W and Si added or removed, and r²SCAN relaxed 10 of its lowest structures. The lowest of those was taken. Short anneals with that potential then found no lower arrangement of the same atoms. The search may have missed a lower structure, and kept only abrupt ones, so any mixing or further reaction of the two crystals is left out. The structure wasn't compared with a measured one.", "definitions": "The segregation energy is that of the cell with Pt on the lowest site found at the interface, less that with it on the lowest found in one side's interior, both in place of W. It is negative where the dopant prefers the interface, which reaches from about 3.6 Å under the boundary to 3.3 Å over it. The boundary is the height at which Si, below, meets WSi₂. The energies in sites count from that lowest site at the interface. Every cell is neutral and has one dopant, so in an interior too the dopants form a sheet. Its carriers can pass to the other side, 1 to 2 nm away, so that reference isn't a bulk crystal's at a set Fermi level. The shift is the doped cell's barrier for electrons less the clean cell's, from the electrostatic potential at the deep atoms of each side, so that it includes any band bending in the first 1 to 2 nm. The barrier for holes changes by as much the other way. A barrier lies between the Fermi level and a band edge of bulk Si, and is negative where the Fermi level is in that band. Pt was also tried in place of Si or as an interstitial, with DFT only where the potential put that near the lowest. Sites that replace different atoms are compared at the chemical potentials that the crystals Si and WSi₂ set.", "warnings": ["Some of these results are doubtful; see the notes after them."], "dopant_density_in_1e14_per_cm2": 1.12, "segregation_energy_eV": {"from the interior of WSi₂": {"r2SCAN": -2.57, "HSE06": -2.68}}, "electron_barrier_shift_eV": {"r2SCAN": 0.03, "HSE06": -0.01}, "lowest_site_at_the_interface": {"relaxed_in": "r2SCAN", "place": "the second atomic layer of WSi₂", "sort": "in place of W", "height_over_the_boundary_A": 2.2, "neighbours": "8 Si at 2.53 to 2.90 Å and 2 W at 3.05 to 3.20 Å", "replaces_atom": 154}, "barriers_eV": {"r2SCAN": {"clean": {"for electrons": 0.59, "for holes": 0.19}, "doped": {"for electrons": 0.62, "for holes": 0.16}}, "HSE06": {"clean": {"for electrons": 0.83, "for holes": 0.32}, "doped": {"for electrons": 0.82, "for holes": 0.33}}}, "at_a_lower_density_in_r2SCAN": {"dopant_density_in_1e14_per_cm2": 0.56, "segregation_energy_eV": {"from the interior of WSi₂": -2.66}, "electron_barrier_shift_eV": 0.03, "neighbours_at_the_interface": "8 Si at 2.53 to 2.87 Å and 2 W at 3.04 to 3.20 Å"}, "over_all_sorts_of_site_in_r2SCAN": {"lowest_sort": {"at the interface": "in place of Si", "inside Si": "in place of Si", "inside WSi₂": "in place of W"}, "segregation_energy_eV": {"from the interior of Si": -2.26, "from the interior of WSi₂": -2.95}, "electron_barrier_shift_eV": 0.1}, "sites": [{"relaxed_in": "r2SCAN", "place": "the interior of Si", "sort": "in place of Si", "height_over_the_boundary_A": -13.8, "neighbours": "4 Si at 2.34 to 2.36 Å", "replaces_atom": 64, "moment_muB": {"r2SCAN": 1.0}, "counts_as_the_interface": false, "energy_eV": {"r2SCAN": 1.88}, "raises_the_upper_ends_levels_against_the_lowers_by_eV": {"r2SCAN": 0.3}}, {"relaxed_in": "r2SCAN", "place": "the interface", "sort": "in place of Si", "height_over_the_boundary_A": 0.0, "neighbours": "6 Si at 2.41 to 2.68 Å and 2 W at 2.96 to 3.36 Å", "replaces_atom": 143, "moved_off_that_site_A": 1.4, "counts_as_the_interface": true, "energy_eV": {"r2SCAN": -0.38, "HSE06": -0.09}, "electron_barrier_shift_eV": {"r2SCAN": 0.1, "HSE06": 0.14}}, {"relaxed_in": "r2SCAN", "place": "the first atomic layer of Si", "sort": "in place of Si", "height_over_the_boundary_A": 0.0, "neighbours": "6 Si at 2.40 to 2.72 Å and 2 W at 2.94 to 3.42 Å", "replaces_atom": 143, "moved_off_that_site_A": 0.5, "largest_move_of_another_atom_A": 0.6, "counts_as_the_interface": true, "energy_eV": {"r2SCAN": -0.24}, "electron_barrier_shift_eV": {"r2SCAN": 0.09}}, {"relaxed_in": "r2SCAN", "place": "the second atomic layer of WSi₂", "sort": "in place of W", "height_over_the_boundary_A": 2.2, "neighbours": "9 Si at 2.47 to 2.77 Å and 2 W at 3.11 Å", "replaces_atom": 163, "counts_as_the_interface": true, "energy_eV": {"r2SCAN": 0.36}, "electron_barrier_shift_eV": {"r2SCAN": -0.03}}, {"relaxed_in": "r2SCAN", "place": "the second atomic layer of WSi₂", "sort": "in place of W", "height_over_the_boundary_A": 2.2, "neighbours": "9 Si at 2.56 to 2.80 Å and 2 W at 3.11 to 3.12 Å", "replaces_atom": 172, "counts_as_the_interface": true, "energy_eV": {"r2SCAN": 0.61}, "electron_barrier_shift_eV": {"r2SCAN": -0.02}}, {"relaxed_in": "r2SCAN", "place": "the second atomic layer of WSi₂", "sort": "in place of W", "height_over_the_boundary_A": 2.2, "neighbours": "8 Si at 2.53 to 2.90 Å and 2 W at 3.05 to 3.20 Å", "replaces_atom": 154, "counts_as_the_interface": true, "energy_eV": {"r2SCAN": 0.0, "HSE06": 0.0}, "electron_barrier_shift_eV": {"r2SCAN": 0.03, "HSE06": -0.01}}, {"relaxed_in": "r2SCAN", "place": "the second atomic layer of WSi₂", "sort": "in place of W", "height_over_the_boundary_A": 2.2, "neighbours": "9 Si at 2.51 to 3.00 Å and 2 W at 3.01 to 3.17 Å", "replaces_atom": 181, "counts_as_the_interface": true, "energy_eV": {"r2SCAN": 0.64}, "electron_barrier_shift_eV": {"r2SCAN": -0.05}}, {"relaxed_in": "r2SCAN", "place": "the interior of WSi₂", "sort": "in place of W", "height_over_the_boundary_A": 8.8, "neighbours": "10 Si at 2.57 to 2.74 Å and 4 W at 3.10 to 3.31 Å", "replaces_atom": 240, "counts_as_the_interface": false, "energy_eV": {"r2SCAN": 2.57, "HSE06": 2.68}}], "change_in_an_electrons_potential_energy": {"about": "In r²SCAN, with the dopant on that lowest site: the median over the other atoms in slices of 4 Å, against the deep atoms of Si.", "height_over_the_boundary_A": [-29, -26, -22, -18, -14, -10, -6, -2, 2, 6, 10, 15], "eV": [0.0, 0.0, 0.0, 0.0, 0.0, 0.0, -0.01, -0.05, -0.14, -0.09, -0.04, -0.01]}, "structures": {"about": "Cartesian positions in Å, both relaxed in r²SCAN. The doped one has the lowest site at the interface, and began from PET-MAD's relaxed structure. Atoms count from 1.", "cell": [[-7.6993, 0.0, 0.0], [-3.8496, -11.5489, 0.0], [0.0, 0.0, 58.7165]], "boundary_z": 36.51, "held_atoms": [1, 2, 9, 10, 17, 18, 25, 26, 33, 34, 41, 42, 49, 50, 51, 52, 53, 54, 55, 56, 57, 58, 59, 60, 196, 198, 199, 200, 201, 202, 208, 210, 211, 212, 213, 214, 220, 222, 223, 224, 225, 226, 232, 234, 235, 236, 237, 238, 244, 246, 247, 248, 249, 250], "clean": ["Si -3.859 -9.932 7.873", "Si -5.785 -1.885 9.159", "Si -9.632 -11.513 10.518", "Si -3.857 -3.852 11.878", "Si -3.856 -1.927 13.238", "Si -1.930 -5.773 14.601", "Si -1.929 -3.848 15.961", "Si -7.703 -7.699 17.323", "Si -3.859 -6.082 7.873", "Si -9.634 -9.584 9.159", "Si -9.632 -7.663 10.518", "Si -3.857 -0.002 11.878", "Si -7.705 -9.626 13.239", "Si -1.930 -1.924 14.600", "Si -1.929 0.001 15.960", "Si -7.703 -3.848 17.323", "Si -7.709 -9.932 7.874", "Si -1.935 -1.885 9.159", "Si -5.782 -11.513 10.518", "Si -7.707 -3.852 11.878", "Si -7.705 -1.927 13.238", "Si -5.780 -5.773 14.601", "Si -5.778 -3.848 15.961", "Si -3.853 -7.699 17.323", "Si -7.709 -6.082 7.873", "Si -5.784 -9.584 9.159", "Si -5.782 -7.664 10.518", "Si -0.007 -0.002 11.878", "Si -3.856 -9.626 13.239", "Si -5.780 -1.924 14.599", "Si -5.779 0.001 15.960", "Si -3.853 -3.848 17.323", "Si -7.709 -2.233 7.873", "Si -5.784 -5.735 9.158", "Si -5.783 -3.814 10.518", "Si -3.857 -7.701 11.878", "Si -3.856 -5.776 13.239", "Si -9.630 -9.623 14.600", "Si -9.628 -7.698 15.961", "Si -3.853 0.001 17.321", "Si -3.860 -2.232 7.873", "Si -1.935 -5.735 9.158", "Si -1.933 -3.814 10.518", "Si -7.707 -7.701 11.878", "Si -7.705 -5.776 13.239", "Si -5.780 -9.623 14.600", "Si -5.778 -7.698 15.961", "Si -0.004 0.000 17.322", "H -3.859 -11.405 7.671", "H -3.859 -9.365 6.501", "H -3.859 -5.514 6.500", "H -3.860 -7.555 7.669", "H -7.709 -9.366 6.501", "H -7.709 -11.405 7.672", "H -7.709 -7.556 7.669", "H -7.709 -5.515 6.500", "H -7.709 -3.706 7.670", "H -7.709 -1.666 6.500", "H -3.860 -1.665 6.500", "H -3.859 -3.705 7.670", "Si -7.701 -5.773 18.683", "Si -5.776 -9.625 20.045", "Si -5.774 -7.700 21.403", "Si -3.850 -11.547 22.775", "Si -3.846 -9.618 24.134", "Si -5.771 -1.928 25.496", "Si -9.614 -11.547 26.852", "Si -3.850 -3.865 28.211", "Si -7.701 -1.923 18.684", "Si -5.776 -5.773 20.045", "Si -5.775 -3.847 21.405", "Si -3.849 -7.701 22.763", "Si -3.850 -5.778 24.123", "Si -9.616 -9.620 25.493", "Si -9.612 -7.689 26.847", "Si -7.691 -11.539 28.219", "Si -3.852 -5.773 18.683", "Si -9.626 -9.625 20.045", "Si -9.624 -7.700 21.402", "Si -3.848 0.000 22.772", "Si -7.694 -9.620 24.129", "Si -1.924 -1.926 25.498", "Si -5.771 -11.540 26.851", "Si -7.697 -3.874 28.206", "Si -3.852 -1.922 18.684", "Si -1.926 -5.773 20.045", "Si -1.926 -3.848 21.406", "Si -7.699 -7.699 22.763", "Si -7.699 -5.773 24.119", "Si -5.772 -9.613 25.496", "Si -5.778 -7.687 26.862", "Si -3.843 -11.544 28.205", "Si -7.701 -9.625 18.683", "Si -1.927 -1.923 20.046", "Si -1.924 0.001 21.410", "Si -7.699 -3.845 22.766", "Si -7.698 -1.924 24.135", "Si -5.777 -5.778 25.481", "Si -5.772 -3.863 26.847", "Si -3.836 -7.678 28.200", "Si -3.852 -9.625 18.683", "Si -5.776 -1.921 20.046", "Si -9.624 -11.547 21.411", "Si -3.850 -3.849 22.768", "Si -3.847 -1.927 24.133", "Si -1.922 -5.775 25.478", "Si -1.925 -3.862 26.849", "Si -7.703 -7.688 28.235", "Si -3.843 -1.934 29.552", "Si -1.915 -5.759 30.998", "Si -1.865 -3.809 32.357", "Si -7.686 -7.743 33.698", "Si -7.615 -5.819 35.029", "Si -5.830 -9.978 36.377", "Si -7.712 -9.616 29.594", "Si -1.910 -1.951 30.899", "Si -1.946 -0.008 32.196", "Si -7.570 -3.871 33.666", "Si -7.629 -1.985 35.102", "Si -7.695 -1.941 29.536", "Si -5.743 -5.791 30.966", "Si -5.698 -3.829 32.271", "Si -3.848 -7.702 33.745", "Si -3.809 -5.706 35.059", "Si -9.666 -10.299 36.232", "Si -3.846 -9.600 29.543", "Si -5.777 -1.930 30.890", "Si -5.871 -0.021 32.250", "Si -3.818 -3.772 33.709", "Si -3.863 -1.732 34.974", "Si -9.541 -5.638 36.378", "Si -3.825 -5.777 29.597", "Si -9.660 -9.606 30.946", "Si -9.631 -7.699 32.352", "Si -7.743 -11.502 33.479", "Si -7.717 -9.713 34.992", "Si -2.394 -0.835 36.584", "Si -7.690 -5.770 29.617", "Si -5.753 -9.601 30.909", "Si -5.754 -7.723 32.338", "Si -0.096 -0.054 33.645", "Si -3.905 -9.700 35.030", "Si -5.749 -1.143 36.285", "Si -4.733 -11.378 38.535", "W -2.192 -2.159 38.755", "Si -6.703 -10.239 40.854", "Si -3.483 -9.100 38.624", "W -4.146 -0.997 40.884", "Si -8.623 -9.089 43.136", "Si -5.411 -7.937 40.877", "W -9.902 -11.409 43.165", "Si -7.344 -6.800 43.137", "Si -4.757 -2.187 38.504", "W -6.052 -4.476 38.666", "Si -6.702 -0.994 40.865", "Si -7.362 -11.358 38.553", "W -7.973 -3.323 40.913", "Si -4.770 -11.390 43.148", "Si -9.256 -10.248 40.815", "W -2.205 -2.167 43.164", "Si -3.492 -9.110 43.139", "Si -4.733 -6.825 38.533", "W -6.044 -9.110 38.731", "Si -6.699 -5.640 40.864", "Si -3.510 -4.477 38.669", "W -7.990 -7.931 40.917", "Si -8.619 -4.470 43.154", "Si -5.409 -3.320 40.867", "W -9.910 -6.786 43.174", "Si -7.334 -2.177 43.144", "Si -8.592 -4.513 38.668", "W -9.892 -6.735 38.684", "Si -2.860 -3.321 40.901", "Si -7.336 -2.198 38.634", "W -4.142 -5.634 40.918", "Si -4.769 -2.151 43.139", "Si -1.560 -0.989 40.881", "W -6.057 -4.475 43.172", "Si -7.344 -11.418 43.130", "Si -8.620 -9.021 38.434", "W -9.916 -11.390 38.593", "Si -2.854 -7.940 40.876", "Si -7.331 -6.887 38.595", "W -4.119 -10.256 40.919", "Si -4.773 -6.778 43.153", "Si -9.274 -5.647 40.875", "W -6.057 -9.100 43.171", "Si -3.493 -4.490 43.149", "Si -1.346 -3.157 36.653", "Si -5.716 -5.312 36.401", "Si -2.846 -7.933 45.414", "W -4.130 -10.253 45.430", "Si -4.769 -6.777 47.685", "Si -9.265 -5.645 45.417", "W -6.054 -9.098 47.687", "Si -6.692 -5.619 49.948", "Si -3.489 -4.489 47.685", "W -7.977 -7.943 49.948", "Si -8.617 -4.464 52.216", "Si -5.412 -3.338 49.948", "W -9.902 -6.788 52.216", "Si -7.337 -2.183 52.217", "Si -6.697 -10.242 45.411", "W -4.129 -1.014 45.426", "Si -8.618 -9.087 47.683", "Si -5.417 -7.956 45.415", "W -9.903 -11.408 47.685", "Si -2.842 -7.928 49.948", "Si -7.339 -6.800 47.684", "W -4.127 -10.253 49.948", "Si -4.767 -6.774 52.216", "Si -9.262 -5.647 49.948", "W -6.052 -9.098 52.216", "Si -3.488 -4.493 52.217", "Si -2.845 -3.311 45.418", "W -4.131 -5.633 45.433", "Si -4.768 -2.155 47.685", "Si -1.564 -1.023 45.417", "W -6.053 -4.477 47.687", "Si -6.692 -0.999 49.948", "Si -7.339 -11.420 47.685", "W -7.977 -3.323 49.948", "Si -4.767 -11.393 52.216", "Si -9.262 -10.267 49.948", "W -2.203 -2.168 52.216", "Si -3.488 -9.112 52.217", "Si -6.694 -1.000 45.411", "W -7.981 -3.321 45.428", "Si -4.769 -11.395 47.685", "Si -9.264 -10.264 45.411", "W -2.204 -2.167 47.687", "Si -6.692 -10.238 49.948", "Si -3.489 -9.110 47.686", "W -4.127 -1.014 49.948", "Si -8.617 -9.083 52.216", "Si -5.412 -7.957 49.948", "W -9.902 -11.408 52.216", "Si -7.337 -6.802 52.217", "Si -6.695 -5.622 45.413", "W -7.981 -7.943 45.430", "Si -8.618 -4.466 47.685", "Si -5.414 -3.333 45.413", "W -9.903 -6.788 47.688", "Si -2.842 -3.309 49.948", "Si -7.338 -2.179 47.685", "W -4.127 -5.633 49.948", "Si -4.767 -2.154 52.216", "Si -1.563 -1.028 49.948", "W -6.052 -4.478 52.216", "Si -7.337 -11.422 52.217"], "doped": ["Si -3.859 -9.932 7.896", "Si -5.785 -1.885 9.181", "Si -9.629 -11.513 10.540", "Si -3.854 -3.851 11.899", "Si -3.850 -1.926 13.258", "Si -1.924 -5.772 14.620", "Si -1.920 -3.846 15.980", "Si -7.694 -7.696 17.341", "Si -3.859 -6.082 7.895", "Si -9.634 -9.584 9.182", "Si -9.629 -7.663 10.540", "Si -3.854 -0.001 11.899", "Si -7.700 -9.625 13.259", "Si -1.924 -1.922 14.618", "Si -1.920 0.003 15.978", "Si -7.693 -3.846 17.340", "Si -7.709 -9.932 7.896", "Si -1.935 -1.885 9.181", "Si -5.780 -11.513 10.540", "Si -7.704 -3.851 11.899", "Si -7.700 -1.926 13.258", "Si -5.774 -5.772 14.620", "Si -5.770 -3.846 15.979", "Si -3.844 -7.696 17.341", "Si -7.709 -6.082 7.895", "Si -5.784 -9.584 9.182", "Si -5.780 -7.663 10.540", "Si -0.004 -0.001 11.899", "Si -3.850 -9.625 13.259", "Si -5.774 -1.922 14.618", "Si -5.770 0.003 15.978", "Si -3.844 -3.845 17.340", "Si -7.709 -2.233 7.896", "Si -5.784 -5.735 9.181", "Si -5.780 -3.814 10.539", "Si -3.854 -7.700 11.899", "Si -3.850 -5.775 13.259", "Si -9.623 -9.621 14.619", "Si -9.620 -7.696 15.980", "Si -3.844 0.003 17.338", "Si -3.860 -2.232 7.896", "Si -1.935 -5.735 9.181", "Si -1.930 -3.814 10.539", "Si -7.703 -7.700 11.899", "Si -7.700 -5.775 13.259", "Si -5.774 -9.621 14.619", "Si -5.770 -7.696 15.980", "Si 0.006 0.003 17.339", "H -3.859 -11.405 7.693", "H -3.859 -9.365 6.523", "H -3.859 -5.514 6.523", "H -3.860 -7.555 7.691", "H -7.709 -9.365 6.523", "H -7.709 -11.405 7.694", "H -7.709 -7.555 7.692", "H -7.709 -5.515 6.523", "H -7.709 -3.706 7.693", "H -7.709 -1.666 6.523", "H -3.860 -1.665 6.523", "H -3.859 -3.705 7.692", "Si -7.689 -5.770 18.700", "Si -5.764 -9.622 20.060", "Si -5.759 -7.696 21.417", "Si -3.834 -11.543 22.789", "Si -3.828 -9.615 24.147", "Si -5.753 -1.922 25.510", "Si -9.590 -11.539 26.861", "Si -3.831 -3.861 28.222", "Si -7.690 -1.921 18.701", "Si -5.763 -5.769 20.061", "Si -5.760 -3.843 21.421", "Si -3.833 -7.697 22.777", "Si -3.834 -5.775 24.136", "Si -9.595 -9.614 25.503", "Si -9.592 -7.685 26.859", "Si -7.670 -11.533 28.235", "Si -3.840 -5.770 18.700", "Si -9.614 -9.622 20.060", "Si -9.610 -7.696 21.417", "Si -3.832 0.004 22.786", "Si -7.675 -9.614 24.140", "Si -1.906 -1.919 25.514", "Si -5.750 -11.531 26.866", "Si -7.677 -3.870 28.214", "Si -3.840 -1.920 18.701", "Si -1.914 -5.769 20.060", "Si -1.911 -3.844 21.421", "Si -7.683 -7.694 22.775", "Si -7.682 -5.769 24.132", "Si -5.754 -9.608 25.507", "Si -5.758 -7.684 26.874", "Si -3.816 -11.528 28.213", "Si -7.690 -9.622 18.700", "Si -1.914 -1.920 20.062", "Si -1.909 0.004 21.424", "Si -7.684 -3.840 22.781", "Si -7.681 -1.919 24.150", "Si -5.759 -5.775 25.494", "Si -5.752 -3.860 26.857", "Si -3.815 -7.673 28.212", "Si -3.840 -9.622 18.700", "Si -5.764 -1.918 20.062", "Si -9.610 -11.544 21.426", "Si -3.835 -3.845 22.783", "Si -3.829 -1.921 24.148", "Si -1.905 -5.771 25.489", "Si -1.906 -3.858 26.860", "Si -7.683 -7.686 28.246", "Si -3.814 -1.932 29.564", "Si -1.888 -5.754 31.004", "Si -1.789 -3.801 32.347", "Si -7.665 -7.723 33.733", "Si -7.523 -5.819 35.108", "Si -5.840 -9.976 36.352", "Si -7.698 -9.609 29.612", "Si -1.868 -1.943 30.896", "Si -1.930 -0.006 32.198", "Si -7.507 -3.898 33.690", "Si -7.645 -2.017 35.109", "Si -7.665 -1.929 29.529", "Si -5.719 -5.790 30.977", "Si -5.657 -3.822 32.273", "Si -3.845 -7.670 33.769", "Si -3.753 -5.615 35.026", "Si -9.672 -10.341 36.218", "Si -3.823 -9.589 29.562", "Si -5.756 -1.925 30.892", "Si -5.867 -0.023 32.258", "Si -3.744 -3.737 33.661", "Si -3.835 -1.733 34.965", "Si -9.509 -5.629 36.354", "Si -3.802 -5.773 29.608", "Si -9.642 -9.591 30.975", "Si -9.614 -7.674 32.385", "Si -7.734 -11.500 33.474", "Si -7.724 -9.716 34.989", "Si -2.422 -0.802 36.594", "Si -7.664 -5.768 29.626", "Si -5.737 -9.593 30.921", "Si -5.741 -7.720 32.355", "Si -0.091 -0.068 33.656", "Si -3.898 -9.699 35.029", "Si -5.751 -1.181 36.268", "Si -4.742 -11.372 38.507", "W -2.197 -2.200 38.729", "Si -6.694 -10.249 40.871", "Si -3.456 -9.140 38.684", "W -4.156 -1.014 40.855", "Si -8.623 -9.084 43.139", "Si -5.400 -7.919 40.837", "W -9.902 -11.412 43.159", "Si -7.341 -6.805 43.138", "Si -4.762 -2.135 38.481", "Pt -6.083 -4.373 38.736", "Si -6.704 -0.995 40.889", "Si -7.377 -11.355 38.543", "W -7.961 -3.327 40.894", "Si -4.774 -11.392 43.156", "Si -9.257 -10.252 40.833", "W -2.208 -2.164 43.158", "Si -3.492 -9.109 43.133", "Si -4.665 -7.147 38.000", "W -6.058 -9.132 38.728", "Si -6.677 -5.653 40.890", "Si -3.515 -4.510 38.692", "W -7.976 -7.926 40.893", "Si -8.621 -4.467 43.155", "Si -5.405 -3.313 40.947", "W -9.903 -6.790 43.158", "Si -7.342 -2.181 43.150", "Si -8.608 -4.487 38.598", "W -9.898 -6.742 38.669", "Si -2.863 -3.327 40.897", "Si -7.372 -2.115 38.673", "W -4.127 -5.609 40.942", "Si -4.767 -2.146 43.159", "Si -1.567 -1.001 40.871", "W -6.065 -4.474 43.167", "Si -7.345 -11.423 43.133", "Si -8.628 -9.057 38.444", "W -9.927 -11.387 38.605", "Si -2.865 -7.921 40.864", "Si -7.370 -6.964 38.567", "W -4.120 -10.263 40.914", "Si -4.771 -6.782 43.163", "Si -9.253 -5.645 40.856", "W -6.060 -9.099 43.158", "Si -3.492 -4.497 43.135", "Si -1.492 -3.174 36.552", "Si -5.583 -5.581 36.529", "Si -2.847 -7.932 45.412", "W -4.131 -10.253 45.424", "Si -4.770 -6.776 47.686", "Si -9.267 -5.646 45.416", "W -6.055 -9.099 47.683", "Si -6.692 -5.619 49.948", "Si -3.490 -4.490 47.688", "W -7.977 -7.943 49.948", "Si -8.617 -4.464 52.216", "Si -5.412 -3.338 49.948", "W -9.902 -6.788 52.216", "Si -7.337 -2.183 52.217", "Si -6.697 -10.240 45.410", "W -4.130 -1.015 45.424", "Si -8.619 -9.085 47.685", "Si -5.417 -7.958 45.418", "W -9.904 -11.408 47.682", "Si -2.842 -7.928 49.948", "Si -7.341 -6.802 47.686", "W -4.127 -10.253 49.948", "Si -4.767 -6.774 52.216", "Si -9.262 -5.647 49.948", "W -6.052 -9.098 52.216", "Si -3.488 -4.493 52.217", "Si -2.847 -3.313 45.418", "W -4.132 -5.633 45.426", "Si -4.769 -2.155 47.687", "Si -1.566 -1.025 45.419", "W -6.055 -4.478 47.684", "Si -6.692 -0.999 49.948", "Si -7.339 -11.420 47.687", "W -7.977 -3.323 49.948", "Si -4.767 -11.393 52.216", "Si -9.262 -10.267 49.948", "W -2.203 -2.168 52.216", "Si -3.488 -9.112 52.217", "Si -6.696 -1.000 45.414", "W -7.984 -3.323 45.426", "Si -4.769 -11.394 47.686", "Si -9.266 -10.265 45.414", "W -2.205 -2.167 47.685", "Si -6.692 -10.238 49.948", "Si -3.490 -9.110 47.686", "W -4.127 -1.014 49.948", "Si -8.617 -9.083 52.216", "Si -5.412 -7.957 49.948", "W -9.902 -11.408 52.216", "Si -7.337 -6.802 52.217", "Si -6.697 -5.623 45.419", "W -7.982 -7.944 45.423", "Si -8.619 -4.466 47.686", "Si -5.416 -3.337 45.419", "W -9.905 -6.788 47.684", "Si -2.842 -3.309 49.948", "Si -7.340 -2.180 47.688", "W -4.127 -5.633 49.948", "Si -4.767 -2.154 52.216", "Si -1.563 -1.028 49.948", "W -6.052 -4.478 52.216", "Si -7.337 -11.422 52.217"]}, "notes_on_the_results": {"warnings": ["At the interface r²SCAN puts Pt 0.38 eV lower in place of Si, so the main values aren't those of its lowest site."]}, "run_times": ["r²SCAN relaxation in our DFT code, 22 runs (250 to 251 atoms): 300 to 709 s each on 16 vCPUs (AMD EPYC).", "search of the dopant's sites with the learned potential PET-MAD (250 atoms): 1,259 s on 16 vCPUs (AMD EPYC).", "r²SCAN single point in our DFT code, 11 runs (2 to 250 atoms): 3 to 878 s each on 16 vCPUs (AMD EPYC).", "r²SCAN single point in our DFT code, 11 runs (250 to 500 atoms): 261 to 578 s each on 32 vCPUs (AMD EPYC).", "run in our DFT code that needed a larger machine (250 atoms): 782 s on 16 vCPUs (AMD EPYC).", "r²SCAN relaxation in our DFT code, 4 runs (250 to 500 atoms): 654 to 1,097 s each on 32 vCPUs (AMD EPYC).", "run in our DFT code that needed a larger machine (250 atoms): 1,131 s on 60 vCPUs (Intel Xeon).", "r²SCAN single point in our DFT code (250 atoms): 1,438 s on 60 vCPUs (Intel Xeon).", "HSE06 single point in our DFT code, 7 runs (250 atoms): 124 to 515 s each on 32 vCPUs (AMD EPYC).", "HSE06 single point in our DFT code, 2 runs (2 to 250 atoms): 7 to 229 s each on 16 vCPUs (AMD EPYC).", "HSE06 single point in our DFT code (3 atoms): 34 s on 16 vCPUs (AMD EPYC).", "r²SCAN band edges of a bulk crystal in our DFT code, 2 runs (2 atoms): 5 s each on 16 vCPUs (AMD EPYC).", "HSE06 band edges of a bulk crystal in our DFT code (2 atoms): 7 s on 16 vCPUs (AMD EPYC)."]}